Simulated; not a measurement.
{"formula": "K3GdSi2O7", "space_group": "P6_3/mcm", "property": "lattice thermal conductivity", "of": {"temperature_K": 300}, "method": {"name": "the phonons' Boltzmann equation with three-phonon, four-phonon and isotope scattering but none by spins, and wave-like tunnelling between branches, on forces from r²SCAN", "program": "The DFT code, phono3py 4.13 and FourPhonon 1.3, with our own scripts for the force constants", "known_error": "In our tests near 300 K, some in PBEsol, crystals that were too anharmonic for this method or had imaginary modes came out at 0.3 to 4 times the measured value."}, "notes": ["The forces are those of the ferromagnetic state that was calculated, at 0 K. Heat that the spins carry is left out, and so is their scattering of phonons. That scattering would lower the lattice's part, above all where the spins are disordered. In our test at 300 K, MnF₂, MnO and MnTe, and NiO and Fe₂O₃ with a U, came out at 0.7 to 1.4 times their measured conductivities, but Cr₂O₃ at 3.4 times.", "An element's sites are numbered in the order in which the structure lists them.", "Wavevectors q are in the reciprocal axes of the conventional cell.", "The remaining notes are on the crystal's structure and ground state.", "The gap in r²SCAN is typically 20 to 30% too narrow, by our tests.", "r²SCAN can choose the wrong magnetic order, or give one to a crystal that really has none."], "caution": "Some of these results are doubtful; see the notes after them.", "values": {"conductivity_W_per_m_K": null}, "structure": {"cell": {"a": 9.94, "c": 14.452}, "sites": [["K", "2b", 0, 0, 0], ["K", "4c", "1/3", "2/3", 0.25], ["K", "12k", 0.3314, 0, 0.0896], ["Gd", "2a", 0, 0, 0.25], ["Gd", "4d", "1/3", "2/3", 0], ["Si", "12k", 0.3411, 0, 0.6433], ["O", "6g", 0.595, 0, 0.25], ["O", "12k", 0.178, 0, 0.6463], ["O", "24l", 0.1543, 0.4761, 0.593]], "relaxed_in": "r²SCAN", "starting_structure": "a measured one from the Crystallography Open Database"}, "ground_state": {"method": "r²SCAN", "program": "dft", "energy_above_hull_meV_per_atom": 0, "magnetic_order": "ferromagnetic", "kind_of_order_is_decided_in_this_method": false}, "notes_on_the_results": {"notes": ["The conductivity isn't settled, since the calculation gives its phonons a mean width of 9.6% of their frequencies, which is too wide for the method, whose limit is 8%. That width may be the method's error, since the crystal has stiff bonds, with phonons up to 1055 cm⁻¹, and where such bonds swing, as in a molecular ion, this method can overstate four-phonon scattering. Without four-phonon scattering, whose calculated rates are unsure once they are so high, the mean width would be 5.4%. The fitted force constants give no imaginary phonon.", "The solution itself came to 0.90 W/(m K), as a mean over directions. That and the figures below may be far off, and count as no values. In our tests, crystals that were too anharmonic mostly came out at 0.4 to 0.9 times their measured conductivities, but CuI at 4 times. The force constants were fitted to the forces in 20 randomly displaced supercells, with Born charges found by perturbation theory with PBEsol, on the crystal as relaxed in that.", "By direction, the solution came to 0.86 W/(m K) in the plane of a and b, and 0.98 along c.", "The heat capacity is 1.97 MJ/(m³ K). In displacements as large as classical thermal motion's, the cubic forces are 15% of the harmonic ones. The strongest bonds set that figure, which says little of a loosely held atom. Over all the modes, most of which carry little heat, the phonons' widths are on average 9.6% of their frequencies, and would be 5.4% without four-phonon scattering. Four-phonon collisions make 30% of the scattering of those that carry the heat.", "Half of the heat is carried by phonons below 65 cm⁻¹, and nine tenths below 443, in a spectrum that reaches 1055 and whose widest gap runs from 685 to 864. Half is carried by free paths of over 1.8 nm, in modes that hold 1.1% of the heat capacity. Half is carried by phonons that are faster than 2.5 km/s, and half by those that live longer than 1.2 ps. These medians follow whichever modes still carry the heat, so more scattering can raise them.", "By frequency, in steps of 100 cm⁻¹ from zero, the shares of the heat are 62, 14, 7, 4, 6 and 4%, with 1% above 600. By branch, counted from the lowest at each wavevector, the first 6 carry 5, 25, 5, 0, 11 and 3%, and the other 228 together 52%.", "These are the 8 modes with the largest shares of the heat on this mesh of 75 wavevectors, each with its number of equivalent wavevectors, its frequency, speed and lifetime, and their joint share: branch 2 at q = (1/5, 0, 0), ×6, 27 cm⁻¹, 3.4 km/s, 7.4 ps, 14.2%; branch 5 at q = (1/5, 0, 0), ×6, 50 cm⁻¹, 5.7 km/s, 1.4 ps, 7.5%; branch 2 at q = (1/5, 0, 1/3), ×12, 38 cm⁻¹, 3.1 km/s, 1.9 ps, 5.8%; branch 3 at q = (1/5, 1/5, 0), ×6, 46 cm⁻¹, 3.0 km/s, 3.1 ps, 3.5%; branch 1 at q = (0, 0, 1/3), ×2, 26 cm⁻¹, 3.1 km/s, 5.0 ps, 3.2%; branch 2 at q = (0, 0, 1/3), ×2, 26 cm⁻¹, 3.1 km/s, 5.0 ps, 3.2%; branch 5 at q = (2/5, 0, 1/3), ×12, 58 cm⁻¹, 2.8 km/s, 1.5 ps, 2.5%; branch 10 at q = (1/5, 0, 1/3), ×12, 68 cm⁻¹, 3.5 km/s, 0.50 ps, 1.9%. The modes nearest Γ also stand for the longer waves that the mesh misses, so their shares, and those of the lowest frequencies, depend on the mesh. The four-phonon rates are sampled at random, so the lifetime and share of a mode that is scattered mostly that way can be far off.", "It would be 28% higher without four-phonon scattering, 2% higher with one isotope of each element, and the same by relaxation times. Tunnelling between modes gives 69% of it, or 0.62 W/(m K), which is left out of the shares of the heat above. Our own correction for the longest sound waves, which phono3py's mesh samples poorly, gives 5% of the conductivity. In grains of 100 nm, whose walls scatter every phonon, it is 0.88 W/(m K), or 98% as much. That includes 0.62 W/(m K) of tunnelling, which was calculated again with the walls' scattering added to the modes' widths. Of the heat in those grains, tunnelling aside, half is carried below 70 cm⁻¹ and nine tenths below 444, and the lowest three branches carry 31%. With tunnelling, the conductivity within such a grain is 0.84 W/(m K) along a, 0.84 along b and 0.96 along c. Tunnelling isn't calculated again for the mean values without four-phonon scattering and with one isotope of each element, but is held at 0.62 W/(m K).", "By the fitted force constants, the lowest optical mode at Γ is 40 cm⁻¹, with 63% of its kinetic energy on O (32% on O3 and 28% on O1) and 32% on Gd (32% on Gd2); and the lowest mode of the waves that double the cell, at A, is 36 cm⁻¹, moving the atoms mostly perpendicular to c, with 31% of its kinetic energy on O (21% on O3), 29% on K (18% on K3), 29% on Gd (18% on Gd2 and 11% on Gd1) and 11% on Si. Under 40 cm⁻¹ the fit can be off by tens of cm⁻¹, and can hide a weak instability. A mode can be low because its atoms are heavy, so these shares needn't show which atom is held most loosely.", "At 300 K its phonons are strongly damped. Heat then also shifts their frequencies, which is left out, and can change the value by a third or more. The widths and the four-phonon share may be too high, and the conductivity too low, since the crystal has stiff bonds, with phonons up to 1055 cm⁻¹, and where such bonds swing, as in a molecular ion, this method can overstate four-phonon scattering.", "A separate calculation of its harmonic spectrum, by frozen waves, found no imaginary mode at its own wavevectors.", "The remaining notes are on the crystal's structure and ground state.", "The magnetic order is undecided, since the lowest states are too close to rank with confidence."]}, "run_times": {"this_property": ["Drawing of randomly displaced supercells: 8 s on 4 vCPUs (AMD EPYC).", "r²SCAN single point, 20 runs (spin-polarised): from 61 s (234 atoms, 1 k-point) to 5.9 min (390 atoms, 2 k-points) on 16 vCPUs (AMD EPYC), summing to 56 min.", "PBEsol single point, 2 runs (78 atoms, spin-polarised): 32 s (18 k-points) and 35 s (48 k-points) on 16 vCPUs (AMD EPYC).", "PBEsol relaxation (78 atoms, 18 k-points, spin-polarised, 5 steps): 40 s on 16 vCPUs (AMD EPYC).", "PBEsol single point with band energies, 2 runs (78 atoms, 48 k-points, spin-polarised): 41 s (bands at 3 k-points) and 74 s (bands at 34 k-points) on 16 vCPUs (AMD EPYC).", "PBEsol DFPT permittivity and Born charges with their ground state (78 atoms, 18 k-points, further k-points of its own for the field's response, spin-polarised): 3.0 min on 16 vCPUs (AMD EPYC).", "phono3py and FourPhonon, phonon Boltzmann transport with three-phonon scattering and randomly sampled four-phonon processes, after a fit of force constants to given forces (78 atoms, 75 three-phonon q-points): 12 min on 16 vCPUs (AMD EPYC).", "Together these used 20 vCPU-hours."]}}